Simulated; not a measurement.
{"formula": "AgGeSiP3", "space_group": "Cm", "property": "point defect", "of": {"defect": "Sb on Ge's site"}, "method": {"name": "r²SCAN supercell at one k-point, searched from several starting structures in PBEsol, corrected for its size, and set against HSE06's band edges", "program": "VASP 6.6.1, with our DFT code for the band edges and the permittivity, and pydefect 0.10.1 for the correction", "known_error": "Twenty donors' levels were 0.15 eV from measured ones on average, but the seven deeper than 0.1 eV were 0.4 off and the worst 1.4; formation energies were 0.5 eV off for Schottky and Frenkel pairs, nearly all in halides, and a like calculation of neutral oxygen vacancies was 0.8 eV off; those tests had no host whose gap r²SCAN closes."}, "notes": ["Charges from +1 to −1 were calculated, in a supercell of 54 atoms whose images lie 11.3 Å apart. There, at one mean-value k-point, away from Γ, VASP relaxed twelve defect structures with PBEsol, and then, with r²SCAN, the best at each charge that the defect held. A relaxation stops, often at its first step in the second functional, once it is predicted to gain under 4 meV more in the first or 8 meV in the second, and that gain is counted. One that runs out of steps may have up to 50 meV left. The size correction (after Kumagai and Oba) uses a static permittivity of 12.0 to 12.7 by axis, from our DFT code's perturbation theory with r²SCAN. That functional gives this crystal next to no gap, so the permittivity is a rough one, from a coarse k-mesh that avoids the points of high symmetry, and with the response to a field in HSE06."], "caution": "Some of these results are doubtful; see the notes after them.", "values": {"host_band_gap_eV": 0.31, "stable_charges": [0, -1], "transition_levels": [{"charges": "0/-1", "above_valence_band_eV": 0.04, "below_conduction_band_eV": 0.27, "kind": "shallow acceptor"}], "formation_energy_with_fermi_level_at_valence_band_top_eV": {"+1": 1.63, "0": 1.56, "-1": 1.61}, "formation_energy_with_fermi_level_in_mid_gap_eV": 1.45, "growth_for_these_energies": {"favours_the_defect": "most", "chemical_potentials_from_elements_at_0_K_eV": {"Sb": 0.0, "Ge": -0.04}, "in_equilibrium_with": ["the phases into which the crystal would decompose, in its place", "elemental Sb", "solid SiP₂ from the Materials Project", "solid Ag₃Ge₅P₆ from the Materials Project", "solid Ag₃GeP₇ (structure by analogy)", "solid AgSi₂P₃ from our own calculations"]}}, "structure": {"cell": {"a": 12.743, "b": 3.753, "c": 5.608, "beta": 115.89}, "sites": [["Ag", "2a", 0, 0, 0], ["Ge", "2a", 0.3336, 0, 0.3368], ["Si", "2a", 0.6635, 0, 0.665], ["P", "2a", 0.1735, 0, 0.9139], ["P", "2a", 0.5033, 0, 0.2928], ["P", "2a", 0.8218, 0, 0.5803]], "relaxed_in": "r²SCAN", "starting_structure": "a calculated one from the Open Quantum Materials Database"}, "ground_state": {"method": "r²SCAN", "program": "our DFT code", "energy_above_hull_meV_per_atom": 22, "magnetic_order": "none"}, "notes_on_the_results": {"notes": ["Aligned by the mean electrostatic potential, HSE06's valence-band top lies 0.24 eV below r²SCAN's, and its conduction-band bottom 0.15 eV above r²SCAN's, whose bands overlap by 0.08 eV with the supercell's settings. Since its bands meet or nearly do, r²SCAN's edges needn't be the same states as HSE06's, so whatever rests on them is rough. Unless it is said below, a deep level stays put while those edges move, so its depth changes by that edge's shift.", "The level (0/−1) is shallow: no deeper state of its hole was found by a search that began in PBEsol, and a hydrogen-like model with a calculated band mass of 0.51 free-electron masses binds it by roughly 0.045 eV. No positive state was found to be stable in the gap (though the crossing (+1/−1) lies only 0.01 eV inside the valence band).", "At a charge of −1, it has 4 P at 2.58 to 2.68 Å, where Ge had 4 P at 2.28 to 2.36 Å, and lies 0.7 Å off the site, and one P atom has moved 0.9 Å away from the defect's site.", "At a charge of +1 it or the atoms near it can rearrange, but the best such structure that was found misses being stable by 0.07 eV where it comes nearest: it has 4 P at 2.45 to 2.53 Å, where Ge had 4 P at 2.28 to 2.36 Å.", "These energies put the crystal 22 meV per atom above its competing phases of other formulas, which is within the functional's error, so it is taken as level with them, which narrows the chemical potentials' range or fixes them.", "With so narrow a gap in r²SCAN the bands are far from parabolic, so the band mass is rough, and so is a shallow level's depth. Only the nearest neighbours are listed, so longer bonds may be left out.", "The remaining notes are on the crystal's structure and ground state.", "The ground state's bands, in r²SCAN, touch or overlap only slightly, and that functional can close a real gap."]}, "run_times": {"this_property": ["Our DFT code, r²SCAN single point (6 atoms, 72 k-points): 7 s on 4 vCPUs (Intel Xeon Platinum 8375C).", "Our DFT code, HSE06 single point with band energies, 2 runs (6 atoms, 135 k-points): 49 s (bands at 5 k-points) and 71 s (bands at 4 k-points) on 16 vCPUs (AMD EPYC).", "Our DFT code, r²SCAN single point with band energies (6 atoms, 144 k-points, bands at 4 k-points): 8 s on 4 vCPUs (Intel Xeon 6975P-C).", "Our DFT code, r²SCAN DFPT permittivity and Born charges with their ground state (6 atoms, 72 k-points): 14 s on one H100 GPU.", "Our DFT code, HSE06 DFPT permittivity and Born charges with their ground state (6 atoms, 72 k-points): 8.4 min on 16 vCPUs (Intel Xeon 6975P-C).", "Our DFT code, r²SCAN DFPT Γ-point phonons with their ground state (6 atoms, 72 k-points): 19 min on 4 vCPUs (Intel Xeon Platinum 8259CL).", "pydefect, finite-size charge corrections, 11 runs: 2 to 3 s each on 4 vCPUs (AMD EPYC), summing to 30 s.", "Its runs, timed or not, include those on the perfect crystal, and any on an element, but not those behind its hull of competing phases."]}}